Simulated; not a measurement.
{"formula": "C8H9CuN5O3S", "space_group": "P-1", "property": "effective masses", "method": {"name": "r²SCAN+rVV10 without spin–orbit coupling or phonons, as the bare bands' conductivity masses, averaged over each edge's carriers at 300 K", "program": "The DFT code and BoltzTraP2 26.3.1", "known_error": "We have no test on magnets or on crystals of molecules or on bands as narrow as its electrons', whose masses depend strongly on the functional, and whose real carriers often hop as small polarons."}, "notes": ["A carrier's mass is the harmonic mean over directions.", "The distance to the next band is the least at one k-point, among the states within 0.1 eV of the edge.", "A density-of-states mass is that of one band with both spins which would hold as many carriers.", "The moments are held in their order, which a real crystal may have lost at 300 K. Another order, even of nearly the same energy, can halve or double a heavy mass.", "Values are capped at 50 mₑ. A heavier mass is only rough, and the interpolation's noise can make it far too light.", "Coordinates of k are in the reciprocal axes of the conventional cell.", "The remaining notes are on the crystal's structure and ground state.", "Without a U, the gap in r²SCAN+rVV10 of a compound with moments on an open d shell can be several times too narrow.", "r²SCAN+rVV10 can choose the wrong magnetic order, or give one to a crystal that really has none."], "caution": "Some of these results are doubtful; see the notes after them.", "values": {"electron_mass_mₑ": 24, "electron_masses_by_direction_mₑ": {"at 2° from [1−10]": 9.2, "at 20° from [01−1]": "over 50", "at 15° from [111]": "over 50"}, "electron_density_of_states_mass_mₑ": 11, "effective_density_of_conduction_states_at_300_K_per_cm3": 9.3e+20, "conduction_bottom_at": "Γ", "distance_to_the_next_conduction_band_of_its_spin_eV": 0.0, "distance_to_the_conduction_bottom_of_the_other_spin_eV": 0.28, "hole_mass_mₑ": 2.8, "hole_masses_by_direction_mₑ": {"at 12° from [110]": 1.4, "at 19° from [1−10]": 2.6, "normal to the ab plane": "over 50"}, "hole_density_of_states_mass_mₑ": 2.5, "effective_density_of_valence_states_at_300_K_per_cm3": 9.9e+19, "valence_top_at": "zone-boundary point k = (0, 0.5, 0)", "distance_to_the_next_valence_band_of_its_spin_eV": 0.43, "distance_to_the_valence_top_of_the_other_spin_eV": 0.12}, "structure": {"cell": {"a": 7.417, "b": 8.26, "c": 9.583, "alpha": 74.9, "beta": 88.97, "gamma": 73.07}, "sites": [["Cu", "2i", 0.0151, 0.1577, 0.0734], ["C", "2i", 0.1549, 0.1851, 0.7779], ["C", "2i", 0.1834, 0.513, 0.0966], ["C", "2i", 0.1962, 0.2845, 0.5189], ["C", "2i", 0.2384, 0.6844, 0.7179], ["C", "2i", 0.2542, 0.5159, 0.9554], ["C", "2i", 0.3857, 0.5553, 0.6835], ["C", "2i", 0.3991, 0.3793, 0.9275], ["C", "2i", 0.466, 0.4001, 0.7898], ["O", "2i", 0.1174, 1.0011, 0.2685], ["O", "2i", 0.3611, 0.1028, 0.2452], ["O", "2i", 0.3457, 0.8967, 0.4348], ["N", "2i", 0.0181, 0.3347, 0.7663], ["N", "2i", 0.0566, 0.6548, 0.1076], ["N", "2i", 0.1739, 0.6649, 0.8498], ["N", "2i", 0.2458, 0.1607, 0.6606], ["N", "2i", 0.2788, 0.0006, 0.3173], ["H", "2i", 0.0615, 0.2845, 0.4743], ["H", "2i", 0.1717, 0.8072, 0.6383], ["H", "2i", 0.1819, 0.4176, 0.525], ["H", "2i", 0.2336, 0.399, 0.1884], ["H", "2i", 0.3081, 0.2452, 0.4488], ["H", "2i", 0.3582, 0.052, 0.6724], ["H", "2i", 0.4343, 0.5799, 0.5751], ["H", "2i", 0.4582, 0.2609, 1.0136], ["H", "2i", 0.4184, 0.7027, 0.2339], ["S", "2i", 0.2281, 0.0177, 0.9394]], "relaxed_in": "r²SCAN+rVV10", "starting_structure": "a measured one from the Crystallography Open Database"}, "ground_state": {"method": "r²SCAN+rVV10", "program": "dft", "energy_above_hull_meV_per_atom": 383, "magnetic_order": "ferromagnetic", "kind_of_order_is_decided_in_this_method": false}, "notes_on_the_results": {"notes": ["Electrons, whose edge lies at Γ: 9.18 mₑ at 2° from [1−10], 77 at 20° from [01−1] and 310 at 15° from [111], with a harmonic mean of 24.0. Their density-of-states mass, that of one band with both spins which would hold as many carriers as all their valleys do, is 11.1 mₑ. At the edge's own wavevector, the next band of its spin lies 0.04 eV higher. Among the states within 0.1 eV of the edge, that vertical distance falls to zero. The other spin's edge lies about 0.28 eV higher.", "Holes, whose edge lies at the zone-boundary point k = (0, 0.5, 0): 1.44 mₑ at 12° from [110], 2.58 at 19° from [1−10] and 780 normal to the ab plane, with a harmonic mean of 2.77. Their density-of-states mass, that of one band with both spins which would hold as many carriers as all their valleys do, is 2.50 mₑ. At the edge's own wavevector, the next band of its spin lies 0.63 eV lower. Among the states within 0.1 eV of the edge, that vertical distance falls to about 0.43 eV. The other spin's edge lies about 0.12 eV lower.", "HSE06 puts the conduction bottom at zone-boundary point k = (0, 0.5, 0.5), so the electrons' masses may differ from these.", "HSE06 puts the valence top at zone-boundary point k = (0, 0.5, 0.5), so the holes' masses may differ from these.", "The gap of these bands, 1.18 eV, is well under HSE06's, 2.32, but HSE06 can overstate the gaps of such compounds, so either may be the nearer.", "The remaining notes are on the crystal's structure and ground state.", "Its volume ends 7% smaller than in the measured structure from which it began. The calculation leaves out thermal and zero-point expansion.", "The magnetic order is undecided, since the lowest states are too close to rank with confidence.", "The gap depends on the order: in r²SCAN+rVV10 and on the same k-points, another state, with opposed spins and no net moment, has a gap that is 0.08 eV wider."]}, "run_times": {"this_property": ["r²SCAN+rVV10 single point with band energies, 6 runs (54 atoms, 72 k-points, spin-polarised): from 38 s (bands at 2 k-points) to 2.1 min (bands at 320 k-points) on 16 vCPUs (AMD EPYC), summing to 8.0 min.", "BoltzTraP2, band interpolation and Boltzmann transport (54 atoms, 8 bands, 519 irreducible k-points): 5 s on 4 vCPUs (Intel Xeon).", "Together these used 2.1 vCPU-hours."]}}